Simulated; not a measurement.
{"formula": "TaNiIr", "space_group": "P6_3/mmc", "property": "Mössbauer parameters", "of": {"nucleus": "193Ir"}, "method": {"name": "r²SCAN", "program": "dft", "known_error": "These runs use's own PAW data, which differ from the ground state's."}, "notes": ["Spin–orbit coupling is left out, which can move the gradients at and beside Ta and Ir. In our tests it moved some heavy elements' by next to nothing, and Bi's in Bi₂Se₃ by over half."], "structure": {"cell": {"a": 4.248, "c": 5.357}, "sites": [["Ta", "2c", "1/3", "2/3", 0.25], ["Ni", "2d", "1/3", "2/3", 0.75], ["Ir", "2a", 0, 0, 0]], "relaxed_in": "r²SCAN", "starting_structure": "a calculated one from the Alexandria database"}, "values": {"sites": {"Ir": {"isomer_shift_mm_per_s": 0.91, "quadrupole_splitting_mm_per_s": -3.89, "Vzz_1e21_V_per_m2": -25.2, "asymmetry": 0, "Vzz_axis": "along c (towards a neighbouring Ir)"}}}, "ground_state": {"method": "r²SCAN", "program": "dft", "energy_above_hull_meV_per_atom": 33, "magnetic_order": "none"}, "notes_on_the_results": {"notes": ["The parameters are for atoms at rest. Velocities are for the γ ray of 73 keV. The splitting has the sign of eQVzz, for the ground level's tabulated quadrupole moment Q of +751 mb (Stone, IAEA, INDC(NDS)-0833, 2021).", "By Löwdin's projections in the DFT code, Ir's d orbitals hold 7.95 electrons, and dxy + dx²−y² − (dxz + dyz)/2 − dz² is −0.05, with z along the axis of Vzz. These counts move charge from anions to cations, so they compare only between sites with like neighbours, and to about 0.03 electron. A positive imbalance makes Vzz more positive, but uneven p orbitals, which aren't counted, often outweigh it.", "The isomer shift is against Ir metal, from the density at the nucleus by a straight line that is fitted to the measured shifts of 7 sites. So few sites make the known error itself unsure, and five of them are complex ions, which we calculated in salts of our own choice."]}, "run_times": {"this_property": ["r²SCAN single point with electric field gradients (6 atoms, 5,415 k-points): 1.8 min on 4 vCPUs (Intel Xeon).", "r²SCAN single point with electric field gradients on a coarser k-mesh as a check (6 atoms, 2,700 k-points): 37 s on 4 vCPUs (Intel Xeon).", "r²SCAN single point (6 atoms, 1,296 k-points): 11 s on 4 vCPUs (AMD EPYC).", "Together these used 10 vCPU-minutes."]}}